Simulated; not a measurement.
{"material": "amorphous Zr₆₂La₃₈ oxide", "family": "amorphous high-κ oxides", "design": {"base": "Zr", "second": "La", "second_percent": 38, "third": null, "third_percent": 0, "fourth": null, "fourth_percent": 0, "nitrogen": 0}, "nominal_atomic_percent": {"La": 13.52, "O": 64.41, "Zr": 22.06}, "method": "The learned potential PET-MAD-S 1.6 cooled 6 melts of about 103 atoms (starting temperature 3800 to 4500 K) at 91 to 280 K/ps, with its pressure corrected to DFT's, to 45% of their starting temperature, and then to 300 K in a few ps. r²SCAN+rVV10 then relaxed each glass's atoms and volume at 0 K. Springs kept the hot anions from pairing. So fast a quench leaves more disorder than a real glass has, and the composition may really crystallise or unmix. VASP then calculated the cells in r²SCAN+rVV10 at one k-point, without spin. A cell counts as relaxed if no force is over 0.15 eV/Å. A learned potential proposes how the ions follow a strain or a field, and directions in which it slides are pinned. That can leave one cell's modulus a fifth too high. The moduli are Voigt's averages, an upper bound. Neighbours are counted within 1.32 times the cation's usual distance to its three nearest anions, and their means are over the cations. The mean bond length averages each kind of bond's median. The formation energy is from the elements' crystals and molecules, whose runs had their own cutoff and k-meshes, with no correction. The electrons' responses are plain r²SCAN's. The spectrum is of independent electrons on a finer mesh, with the empty bands raised by HSE06's shift. Tauc's line is fitted where α is 30,000 to 200,000 per cm, and no gap is given where it ends well below the cells' lowest transitions. The index is at 633 nm, from ε∞ in a finite field, with that spectrum's dispersion.", "check_against_measurements": {"summary": "Against measurements on dense films and bulk glasses of oxides and oxynitrides, this method's mean error, and its root-mean-square error in a change, were: density 1% low and 5% (45 cases); Young's modulus 18% low and 21% (29 cases); index 1% high and 3% (34 cases); dielectric constant κ 3% low and 37% (76 cases); Tauc gap 13% low and 23% (31 cases, and 1 with no value). Over amorphous materials of all sorts, they were 1% high and 2% for 50 bond lengths, and 1% high and 13% for 53 coordination numbers. No formation energy or thermal conductivity was compared.", "properties": {"density": {"bar": "met", "least_change_taken_as_resolved": "12%"}, "Young's modulus": {"bar": "missed, with an error in a change of 21% (23% among films), against a bar of 11% and 64% for predicting no change", "least_change_taken_as_resolved": "26%"}, "refractive index": {"bar": "missed, with an error in a change of 4.1% among films, against a bar of 3.5% and 19% for predicting no change", "least_change_taken_as_resolved": "7%"}, "dielectric constant κ": {"bar": "missed, with an error in a change of 37% (45% among films), against a bar of 15% and 90% for predicting no change", "least_change_taken_as_resolved": "57%"}, "Tauc gap": {"bar": "missed, with an error in a change of 23%, against a bar of 9% and 39% for predicting no change", "least_change_taken_as_resolved": "26%"}, "mean bond length": {"bar": "missed, with an error in a change of 2.7% among films, against a bar of 2% and 22% for predicting no change", "least_change_taken_as_resolved": "4%"}, "mean coordination number": {"bar": "missed, with an error in a change of 13% (15% among films), against a bar of 10% and 69% for predicting no change", "least_change_taken_as_resolved": "17%"}}}, "known_limit": "In the comparison with measurements, five of nine films with much La or Zr had a calculated κ of 1.6 to 1.8 times the measured one, though two of LaLuO₃ had a third too little. So a rise in κ that comes from adding either may not be real.", "density_g_per_cm3": {"mean": 5.711, "standard_error": 0.068, "cells": 6}, "youngs_modulus_gpa": {"mean": 110.378, "standard_error": 5.999, "cells": 6}, "refractive_index": {"mean": 2.118, "standard_error": 0.007, "cells": 4}, "static_dielectric_constant": {"mean": 23.138, "standard_error": 0.951, "cells": 4}, "tauc_gap_ev": {"mean": 5.145, "standard_error": 0.034, "cells": 4}, "mean_coordination": {"mean": 6.527, "standard_error": 0.064, "cells": 6}, "mean_bond_length_angstrom": {"mean": 2.276, "standard_error": 0.004, "cells": 6}, "formation_energy_ev_per_atom": {"mean": -3.708, "standard_error": 0.01, "cells": 6}, "reuss_lower_bound_on_youngs_modulus_gpa": 98.356, "neighbours": {"La": {"O": {"number": 7.214, "median_distance_angstrom": 2.499}}, "O": {"La": {"number": 1.523, "median_distance_angstrom": 2.499}, "Zr": {"number": 2.085, "median_distance_angstrom": 2.113}}, "Zr": {"O": {"number": 6.103, "median_distance_angstrom": 2.113}}}, "spectrum": {"note": "Near and below the gap it includes the defect states that so fast a quench leaves.", "photon_energy_ev": [4.1, 4.6, 5.1, 5.6, 6.1, 6.6, 7.1, 7.6, 8.1], "epsilon_2": [0.0, 0.0, 0.031, 0.382, 1.495, 3.247, 4.786, 5.371, 5.367]}, "notes_on_the_results": {"remarks": ["2 of the 6 melts showed Bragg peaks at first, and ended amorphous only when cooled again, faster.", "HSE06's highest filled and lowest empty levels at Γ, which may be a defect's, lie 4.98, 5.01, 5.00, 4.91 eV apart in the cells. It puts the six levels on each side of the gap 1.11 eV further apart, on average, than r²SCAN does.", "Tauc's line is fitted to the cells' mean r²SCAN spectrum of independent electrons, raised by that much, where α is 30,000 to 200,000 cm⁻¹. α first reaches 10,000 cm⁻¹ at 5.30 eV and 100,000 cm⁻¹ at 5.90 eV.", "The cells' own indices are 2.136, 2.112, 2.118, 2.105, and those cells' mean density is 5.746 g/cm³."]}, "run_times": ["melt and quench on the learned potential PET-MAD-S 1.6, 6 runs (101 to 104 atoms): 5,806 to 8,698 s each on 4 vCPUs (AMD EPYC).", "r²SCAN+rVV10 relaxation in VASP, 6 runs (101 to 104 atoms): 322 to 5,520 s each on 16 vCPUs (AMD EPYC, Intel Xeon).", "r²SCAN response to a field in VASP, 4 runs (101 to 104 atoms): 2,174 to 5,664 s each on 16 vCPUs (AMD EPYC, Intel Xeon).", "r²SCAN+rVV10 force constants in VASP, 4 runs (101 to 104 atoms): 860 to 1,287 s each on 16 vCPUs (AMD EPYC, Intel Xeon).", "r²SCAN+rVV10 elastic constants in VASP, 6 runs (101 to 104 atoms): 1,189 to 2,270 s each on 16 vCPUs (AMD EPYC, Intel Xeon).", "HSE06 levels in VASP, 4 runs (101 to 104 atoms): 405 to 517 s each on 16 vCPUs (AMD EPYC, Intel Xeon).", "r²SCAN optical spectrum in VASP, 4 runs (101 to 104 atoms): 870 to 1,701 s each on 16 vCPUs (AMD EPYC, Intel Xeon)."]}